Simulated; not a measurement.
{"formula": "Gd2ZnO4", "space_group": "C2/m", "property": "electronic permittivity and Born charges", "method": {"name": "HSE06 perturbation theory, with the ions held, on the structure from r²SCAN, in its magnetic order", "program": "dft", "known_error": "In our tests of HSE06 on 15 magnetic insulators, beside four in which it gave no value or didn't finish, the electronic permittivity was typically 6% from the measured one, and no crystal's mean error was much over 10%, except in two compounds of Eu, whose values were 20 and 51% too high."}, "notes": ["The indices and the reflectance, at normal incidence, hold well below the gap and above the vibrations, and the polarisability is by Clausius and Mossotti's relation. A single permittivity is a mean over directions, and the single index and the reflectance follow from the mean electronic permittivity. The principal indices are listed lowest first, and the birefringence is their spread.", "Tensors have x along a and y in the plane of a and b, and a Born tensor is that of the atom at its site's listed position, with a row for each direction of the field. An element's sites are numbered in the structure's order.", "The structure's stability wasn't tested in HSE06.", "The remaining notes are on the crystal's structure and ground state.", "The gap in r²SCAN is typically 20 to 30% too narrow, by our tests.", "r²SCAN can choose the wrong magnetic order, or give one to a crystal that really has none."], "caution": "The crystal's structure or ground state is in some doubt; see the notes after the results.", "values": {"electronic_permittivity": 3.69, "refractive_index": 1.92, "principal_refractive_indices": [1.891, 1.932, 1.941], "birefringence": 0.05, "reflectance_below_the_gap": 0.1, "electronic_polarisability_Å3_per_formula_unit": 11.6, "electronic_permittivity_tensor": [[3.7, 0, -0.09], [0, 3.73, 0], [-0.09, 0, 3.65]], "born_charges_e": [{"site": "Gd1", "mean": 3.61, "tensor": [[3.94, 0, -0.15], [0, 3.6, 0], [0, 0, 3.3]]}, {"site": "Gd2", "mean": 3.79, "tensor": [[3.22, 0, 0.21], [0, 3.92, 0], [0.18, 0, 4.22]]}, {"site": "Zn", "mean": 1.95, "tensor": [[2.2, 0, -0.37], [0, 1.87, 0], [-0.43, 0, 1.79]]}, {"site": "O1", "mean": -2.49, "tensor": [[-2.6, 0, -0.05], [0, -2.46, 0], [-0.18, 0, -2.4]]}, {"site": "O2", "mean": -2.43, "tensor": [[-2.48, 0, 0.19], [0, -2.72, 0], [0.22, 0, -2.09]]}, {"site": "O3", "mean": -2.25, "tensor": [[-1.75, 0, 0.22], [0, -1.95, 0], [0.49, 0, -3.04]]}, {"site": "O4", "mean": -2.18, "tensor": [[-2.52, 0, -0.04], [0, -2.25, 0], [-0.28, 0, -1.77]]}]}, "structure": {"cell": {"a": 13.507, "b": 3.605, "c": 9.823, "beta": 120.53}, "sites": [["Gd", "4i", 0.1136, 0, 0.4515], ["Gd", "4i", 0.3444, 0, 0.1867], ["Zn", "4i", 0.3458, 0, 0.7865], ["O", "4i", 0.0796, 0, 0.6546], ["O", "4i", 0.2551, 0, 0.3655], ["O", "4i", 0.2966, 0, 0.9298], ["O", "4i", 0.4525, 0, 0.7212]], "relaxed_in": "r²SCAN", "starting_structure": "a guess, made by putting other elements into another crystal's structure, and relaxing or resizing it with learned potentials"}, "ground_state": {"method": "r²SCAN", "program": "dft", "energy_above_hull_meV_per_atom": 53, "magnetic_order": "antiferromagnetic", "kind_of_order_is_decided_in_this_method": false}, "notes_on_the_results": {"notes": ["The field's k-mesh was a little too coarse. So HSE06's response is corrected by half of the change that PBEsol shows from that mesh to a converged one, since HSE06's electronic permittivity changed by about that share in our tests. Uncorrected, the mean electronic permittivity is 3.66.", "The remaining notes are on the crystal's structure and ground state.", "The magnetic order is undecided, since the lowest states are too close to rank with confidence."]}, "run_times": {"this_property": ["HSE06 single point (28 atoms, 8 k-points, spin-polarised): 44 s on 16 vCPUs (AMD EPYC).", "HSE06 DFPT permittivity and Born charges with their ground state (28 atoms, 8 k-points, spin-polarised): 32 min on 32 vCPUs (AMD EPYC).", "PBEsol single point (28 atoms, 24 k-points, spin-polarised): 18 s on 4 vCPUs (AMD EPYC).", "PBEsol single point (28 atoms, 96 k-points, spin-polarised): 21 s on 16 vCPUs (AMD EPYC).", "PBEsol single point with band energies, 3 runs (28 atoms, 96 k-points, spin-polarised): from 20 s (bands at 10 k-points) to 50 s (bands at 71 k-points) on 16 vCPUs (AMD EPYC), summing to 91 s.", "PBEsol DFPT permittivity and Born charges with their ground state, 2 runs (28 atoms, spin-polarised): 2.5 min (8 k-points) and 12 min (42 k-points, 128-point k-mesh for the field's response in a reduced basis) on 16 vCPUs (AMD EPYC).", "Together these used 22 vCPU-hours."]}}